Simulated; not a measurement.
{"material": "amorphous W₆₇N₂₈P₅", "nominal_atomic_percent": {"N": 28.0, "P": 5.0, "W": 67.0}, "how_its_cells_were_made": "The learned potential PET-MAD-S 1.6 cooled 6 melts of about 100 atoms (starting temperature 4000 to 4400 K) at 88 to 97 K/ps, with its pressure corrected to DFT's, to 45% of their starting temperature, and then to 300 K in a few ps. VASP, in r²SCAN at one k-point, without spin, then relaxed each glass's atoms and volume at 0 K. Springs keep nitrogen atoms from pairing while a cell is hot, so a real melt might lose that nitrogen as gas. So fast a quench leaves more disorder than a real glass has, and the composition may really crystallise or unmix.", "cell": "Number 1 of 5. One cell's values scatter about the glass's.", "atoms_in_the_cell": {"N": 29, "P": 5, "W": 69}, "structure": {"method": "A learned potential's quench, relaxed in r²SCAN by VASP.", "cubic_cell_side_angstrom": 11.284, "positions_angstrom": {"N": [[9.25, 8.87, 6.13], [8.7, 5.74, 4.0], [10.1, 0.41, 9.42], [7.53, 4.31, 7.67], [8.98, 6.98, 8.55], [1.26, 8.48, 2.52], [3.92, 5.65, 10.71], [11.24, 0.8, 6.78], [9.08, 3.02, 4.29], [4.02, 8.94, 6.33], [7.61, 11.07, 3.08], [0.04, 9.05, 8.12], [9.96, 9.37, 2.79], [8.09, 10.35, 8.08], [5.95, 10.58, 10.27], [3.71, 3.84, 8.35], [1.63, 10.86, 9.42], [3.75, 7.97, 3.79], [3.69, 8.12, 0.86], [8.68, 3.96, 1.33], [6.45, 8.08, 9.3], [1.3, 8.48, 10.85], [0.95, 10.99, 0.5], [2.96, 8.81, 8.78], [0.96, 8.5, 5.51], [9.11, 9.18, 10.15], [6.96, 6.08, 0.72], [1.64, 6.59, 8.83], [5.25, 6.2, 7.85]], "P": [[8.09, 0.31, 5.49], [3.52, 10.71, 3.93], [6.54, 8.4, 4.25], [4.08, 5.27, 5.51], [10.57, 5.1, 7.01]], "W": [[5.34, 8.75, 10.96], [8.23, 11.17, 10.1], [7.34, 4.28, 11.01], [2.78, 6.91, 2.34], [9.96, 2.59, 9.55], [8.1, 1.94, 0.66], [7.55, 5.15, 2.6], [0.78, 7.04, 7.03], [4.24, 10.95, 6.45], [8.28, 3.16, 6.22], [7.05, 7.81, 1.74], [9.05, 0.87, 7.58], [2.95, 7.52, 10.27], [5.62, 6.25, 9.85], [10.31, 1.38, 4.83], [3.06, 2.74, 1.32], [7.5, 1.87, 3.58], [10.52, 0.71, 0.17], [6.87, 10.8, 1.29], [4.54, 3.64, 10.33], [4.36, 1.82, 8.41], [9.36, 8.76, 8.08], [2.23, 9.57, 1.17], [3.35, 4.37, 3.33], [3.15, 5.72, 7.77], [0.23, 2.82, 7.03], [4.99, 5.3, 1.3], [0.37, 9.97, 3.71], [2.29, 0.95, 10.79], [6.0, 10.82, 4.3], [3.19, 2.86, 6.21], [0.69, 4.91, 2.54], [6.16, 1.66, 6.24], [5.61, 4.23, 7.31], [2.11, 9.38, 7.11], [4.1, 0.25, 1.66], [10.09, 2.73, 2.44], [0.29, 7.24, 0.87], [1.91, 0.74, 7.87], [9.53, 7.2, 2.91], [8.81, 5.04, 8.98], [0.32, 5.13, 9.29], [3.84, 10.49, 9.48], [8.67, 9.42, 4.41], [2.21, 5.04, 0.34], [10.24, 4.72, 4.6], [4.2, 1.73, 3.98], [5.67, 2.82, 1.79], [1.89, 3.15, 9.1], [1.45, 4.93, 5.56], [1.17, 0.77, 2.31], [11.26, 9.74, 10.14], [1.84, 0.58, 5.2], [9.18, 9.2, 0.84], [1.25, 2.78, 3.99], [4.74, 9.06, 2.46], [4.75, 8.18, 8.07], [0.55, 2.99, 0.24], [7.2, 2.55, 8.93], [2.97, 7.4, 5.49], [5.82, 3.94, 4.54], [7.96, 7.25, 10.37], [11.0, 10.2, 6.29], [10.23, 5.01, 0.35], [0.6, 7.17, 3.94], [9.53, 0.11, 2.55], [5.6, 1.25, 10.9], [6.25, 11.09, 8.28], [5.2, 6.5, 3.66]]}}, "density": {"method": "The volume that VASP's r²SCAN gave after the learned potential's quench.", "known_error": "Against 31 measured amorphous metals it was 3% high on average, and its root-mean-square error in a change was 9%.", "g_per_cm3": 15.3}, "resistivity": {"method": "Calculated by the Kubo–Greenwood formula, in r²SCAN without spin, by our plane-wave PAW DFT code, at 500 eV on a shifted 3×3×3 mesh. The formula's delta function is broadened to a half-width of 0.1 eV at 1/e of its height. The conductivity is averaged over the axes. The structure is VASP's relaxed one, with no thermal motion, so the temperature enters only by the Fermi function. Spin–orbit coupling, localisation beyond the cell, and a real sample's impurities, voids and surfaces are left out.", "known_error": "It narrowly missed our bar on 93 measured amorphous metals with under 40% of Mn, Fe and Co. It was about 10% low on average, and the root-mean-square error of the logarithm was 26% (32% among films), against 53% for one constant. By a split made afterwards, the 71 that are based on transition metals give 21% against 28%, with 83% of clearly different pairs in the right order, where our bar is 85%. All ten that measure over 300 µΩ cm came out at 0.4 to 0.7 of that. Only one of the 93 held nitrogen, and none was a boride or phosphide of an early transition metal.", "cautions": ["Some of these results are doubtful; see the notes after them."], "at_300_k_microohm_cm": 223.0, "at_other_broadenings_microohm_cm": {"0.05 eV": 252.0, "0.2 eV": 200.0, "0.4 eV": 187.0}, "notes_on_the_results": {"cautions": ["In this cell, the program found no broadening at which the conductivity is level at 300 K.", "The ten checked alloys that were calculated at over 200 µΩ cm came out at 0.5 to 1.4 of their measured values, and mostly too low."]}}, "density_of_states": {"method": "Our sums over the same levels, in r²SCAN without spin, by our plane-wave PAW DFT code, each broadened by exp(−x²/s²) with s = 0.15 eV, and counting both spins.", "known_error": "It wasn't checked against measurements. A measured Sommerfeld coefficient is larger than the bare one, by the electrons' coupling to vibrations and spins.", "at_the_fermi_level_per_ev_and_atom": 0.45}, "run_times": ["r²SCAN ground state and Kubo–Greenwood sums in our DFT code (103 atoms): 223 s on 16 vCPUs (AMD EPYC)."]}